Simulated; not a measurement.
{"material": "amorphous La₀.₉Y₀.₁O₁.₅ on 4H-SiC", "family": "amorphous insulators on GaN and silicon carbide", "design": {"channel": "4H-SiC", "host": "La", "guest": "Y", "share": 0.1, "nitrogen": 0}, "what": "one periodic stack of partly crystallised La₀.₉Y₀.₁O₁.₅ and 4H-SiC(0001), with two interfaces", "formula": "La31Y3C120H24O63Si120", "method": "Quenched from the melt with the learned potential PET-MAD, and partly relaxed in r²SCAN with the channel's inner planes held. The barriers use this stack's line-up, HSE06 edges for the channel, and dielectric-dependent PBE0 edges for the vibrating glass. The channel is two mirrored halves, whose backs are capped with hydrogen and face each other across a gap.", "check_against_measurements": {"summary": "Barriers for holes were compared with 18 photoemission values from three groups, mostly of simple oxides on GaN. A change of insulator within one group's values was 0.63 eV off, against 1.03 eV for predicting no change, but among the metal oxides alone it was hardly better than predicting no change. Barriers for electrons failed the same check (1.6 eV off, no better than no change), and oxynitrides, the interface's own dipole and the other properties are unchecked.", "properties": {"barrier for holes": {"bar": "missed, with an error in a change of 0.63 eV, where 0.5 was allowed and predicting no change gives 1.03", "least_change_taken_as_resolved": "0.65 eV"}}, "failed": {"barrier for electrons": "an error in a change of 1.63 eV, against a bar of 0.50 and 1.60 for predicting no change"}}, "known_limit": "Against 12 measured cases on GaN and SiC, ten of this method's conduction edges were within about 0.8 eV, as often high as low. MgO's was about 3 eV too low, and that of an oxide of Al and Ti 1.5 eV too high. So a change in the barrier for electrons between insulators was no better than predicting none.", "caveats": ["By our own rule, a cell is partly crystallised if its cations' strongest Bragg peak is over half a perfect crystal's. Glassy ones have 0.15 to 0.4 of it, and some lie between.", "The hybrid's gaps of these glasses can miss those of real films by about 2 eV either way. Silica's is 9.9 eV against a measured 8.9 (Afanas'ev and Stesmans, 2000), and MgO's barriers on GaN are 2.3 eV for holes and 0.1 for electrons, against a measured 1.2 and 2.8 (Supardan and colleagues, 2019)."], "caution": "Some of these results are doubtful; see the notes after them.", "quench_ps": 13.8, "partly_crystallised": true, "strongest_bragg_peak_of_the_cations": 0.667, "barriers_ev": {"electrons": 1.074, "holes": 0.913}, "r2scan_gap_at_one_k_point_ev": 0.389, "largest_force_left_ev_angstrom": 0.3, "structure_from_learned_potential": {"lattice_angstrom": [[9.228, 5.328, 0.0], [-9.228, 5.328, 0.0], [0.0, 0.0, 46.126]], "sites_fractional": [["Si", 0.0003, 0.5002, 0.588], ["Si", 0.1627, 0.8301, 0.5944], ["Si", 0.997, 0.9953, 0.5947], ["Si", 0.1688, 0.3335, 0.5907], ["Si", 0.3277, 0.6638, 0.5937], ["Si", 0.3324, 0.166, 0.5968], ["Si", 0.5, 0.4993, 0.5954], ["Si", 0.6638, 0.8304, 0.5966], ["Si", 0.4957, 0.9974, 0.5958], ["Si", 0.6688, 0.3291, 0.596], ["Si", 0.8329, 0.6626, 0.594], ["Si", 0.8367, 0.1668, 0.5962], ["C", 0.1657, 0.6672, 0.5786], ["C", 0.3307, 0.9996, 0.5813], ["C", 0.1659, 0.1636, 0.5807], ["C", 0.3349, 0.5, 0.5798], ["C", 0.4977, 0.8312, 0.5813], ["C", 0.5009, 0.3314, 0.582], ["C", 0.666, 0.6654, 0.5811], ["C", 0.8314, 0.9984, 0.5815], ["C", 0.6677, 0.1636, 0.5816], ["C", 0.8303, 0.4955, 0.5795], ["C", 0.9976, 0.8307, 0.58], ["C", 0.0004, 0.3316, 0.5797], ["Si", 0.1668, 0.6674, 0.5385], ["Si", 0.333, 0.0005, 0.5403], ["Si", 0.1669, 0.166, 0.5397], ["Si", 0.3341, 0.5001, 0.5393], ["Si", 0.5001, 0.8334, 0.5403], ["Si", 0.5003, 0.3326, 0.5406], ["Si", 0.6664, 0.6668, 0.5402], ["Si", 0.8322, 0.9993, 0.5404], ["Si", 0.6666, 0.1658, 0.5405], ["Si", 0.8323, 0.4991, 0.539], ["Si", 0.9995, 0.8332, 0.5396], ["Si", 0.9998, 0.3326, 0.5387], ["C", 0.1667, 0.5, 0.526], ["C", 0.3333, 0.8333, 0.526], ["C", 0.1667, 1.0, 0.526], ["C", 0.3333, 0.3333, 0.526], ["C", 0.5, 0.6667, 0.526], ["C", 0.5, 0.1667, 0.526], ["C", 0.6667, 0.5, 0.526], ["C", 0.8333, 0.8333, 0.526], ["C", 0.6667, 1.0, 0.526], ["C", 0.8333, 0.3333, 0.526], ["C", 0.0, 0.6667, 0.526], ["C", 0.0, 0.1667, 0.526], ["Si", 0.1667, 0.5, 0.4849], ["Si", 0.3333, 0.8333, 0.4849], ["Si", 0.1667, 1.0, 0.4849], ["Si", 0.3333, 0.3333, 0.4849], ["Si", 0.5, 0.6667, 0.4849], ["Si", 0.5, 0.1667, 0.4849], ["Si", 0.6667, 0.5, 0.4849], ["Si", 0.8333, 0.8333, 0.4849], ["Si", 0.6667, 1.0, 0.4849], ["Si", 0.8333, 0.3333, 0.4849], ["Si", 0.0, 0.6667, 0.4849], ["Si", 0.0, 0.1667, 0.4849], ["C", 0.1667, 0.6667, 0.4713], ["C", 0.3333, 0.0, 0.4713], ["C", 0.1667, 0.1667, 0.4713], ["C", 0.3333, 0.5, 0.4713], ["C", 0.5, 0.8333, 0.4713], ["C", 0.5, 0.3333, 0.4713], ["C", 0.6667, 0.6667, 0.4713], ["C", 0.8333, 0.0, 0.4713], ["C", 0.6667, 0.1667, 0.4713], ["C", 0.8333, 0.5, 0.4713], ["C", 0.0, 0.8333, 0.4713], ["C", 0.0, 0.3333, 0.4713], ["Si", 0.1667, 0.6667, 0.4303], ["Si", 0.3333, 0.0, 0.4303], ["Si", 0.1667, 0.1667, 0.4303], ["Si", 0.3333, 0.5, 0.4303], ["Si", 0.5, 0.8333, 0.4303], ["Si", 0.5, 0.3333, 0.4303], ["Si", 0.6667, 0.6667, 0.4303], ["Si", 0.8333, 0.0, 0.4303], ["Si", 0.6667, 0.1667, 0.4303], ["Si", 0.8333, 0.5, 0.4303], ["Si", 0.0, 0.8333, 0.4303], ["Si", 0.0, 0.3333, 0.4303], ["C", 1.0, 0.5, 0.4168], ["C", 0.1667, 0.8333, 0.4168], ["C", 0.0, 0.0, 0.4168], ["C", 0.1667, 0.3333, 0.4168], ["C", 0.3333, 0.6667, 0.4168], ["C", 0.3333, 0.1667, 0.4168], ["C", 0.5, 0.5, 0.4168], ["C", 0.6667, 0.8333, 0.4168], ["C", 0.5, 1.0, 0.4168], ["C", 0.6667, 0.3333, 0.4168], ["C", 0.8333, 0.6667, 0.4168], ["C", 0.8333, 0.1667, 0.4168], ["Si", 1.0, 0.5, 0.3758], ["Si", 0.1667, 0.8333, 0.3758], ["Si", 0.0, 0.0, 0.3758], ["Si", 0.1667, 0.3333, 0.3758], ["Si", 0.3333, 0.6667, 0.3758], ["Si", 0.3333, 0.1667, 0.3758], ["Si", 0.5, 0.5, 0.3758], ["Si", 0.6667, 0.8333, 0.3758], ["Si", 0.5, 1.0, 0.3758], ["Si", 0.6667, 0.3333, 0.3758], ["Si", 0.8333, 0.6667, 0.3758], ["Si", 0.8333, 0.1667, 0.3758], ["C", 0.1667, 0.6667, 0.3621], ["C", 0.3333, 0.0, 0.3621], ["C", 0.1667, 0.1667, 0.3621], ["C", 0.3333, 0.5, 0.3621], ["C", 0.5, 0.8333, 0.3621], ["C", 0.5, 0.3333, 0.3621], ["C", 0.6667, 0.6667, 0.3621], ["C", 0.8333, 0.0, 0.3621], ["C", 0.6667, 0.1667, 0.3621], ["C", 0.8333, 0.5, 0.3621], ["C", 0.0, 0.8333, 0.3621], ["C", 0.0, 0.3333, 0.3621], ["H", 0.1667, 0.6667, 0.3389], ["H", 0.3333, 0.0, 0.3389], ["H", 0.1667, 0.1667, 0.3389], ["H", 0.3333, 0.5, 0.3389], ["H", 0.5, 0.8333, 0.3389], ["H", 0.5, 0.3333, 0.3389], ["H", 0.6667, 0.6667, 0.3389], ["H", 0.8333, 0.0, 0.3389], ["H", 0.6667, 0.1667, 0.3389], ["H", 0.8333, 0.5, 0.3389], ["H", 0.0, 0.8333, 0.3389], ["H", 0.0, 0.3333, 0.3389], ["Si", 0.9989, 0.5005, 0.0026], ["Si", 0.1638, 0.8315, 0.9982], ["Si", 0.0016, 0.0016, 0.999], ["Si", 0.1666, 0.341, 0.9997], ["Si", 0.3283, 0.6681, 0.0001], ["Si", 0.3342, 0.1694, 0.9976], ["Si", 0.4972, 0.5028, 0.9989], ["Si", 0.6678, 0.8356, 0.9981], ["Si", 0.501, 0.0016, 0.9995], ["Si", 0.6701, 0.3298, 0.9998], ["Si", 0.8309, 0.661, 0.9994], ["Si", 0.8379, 0.169, 0.9997], ["C", 0.1653, 0.6696, 0.0144], ["C", 0.3316, 0.0007, 0.0121], ["C", 0.1681, 0.1704, 0.0123], ["C", 0.3333, 0.5036, 0.0139], ["C", 0.5002, 0.8337, 0.0127], ["C", 0.5012, 0.3349, 0.0121], ["C", 0.6664, 0.6679, 0.0126], ["C", 0.8342, 0.9998, 0.013], ["C", 0.6682, 0.1646, 0.0139], ["C", 0.8313, 0.4983, 0.0145], ["C", 0.9984, 0.8321, 0.0125], ["C", 0.0002, 0.3347, 0.0147], ["Si", 0.1661, 0.6671, 0.0549], ["Si", 0.3327, 0.0002, 0.0538], ["Si", 0.1672, 0.1674, 0.0538], ["Si", 0.3335, 0.5006, 0.0545], ["Si", 0.5004, 0.8335, 0.0541], ["Si", 0.4999, 0.3334, 0.0538], ["Si", 0.6666, 0.6671, 0.054], ["Si", 0.8332, 0.9995, 0.0541], ["Si", 0.6669, 0.1661, 0.0545], ["Si", 0.8331, 0.4997, 0.055], ["Si", 0.9998, 0.8332, 0.0539], ["Si", 1.0, 0.3336, 0.0551], ["C", 0.1667, 0.5, 0.0681], ["C", 0.3333, 0.8333, 0.0681], ["C", 0.1667, 1.0, 0.0681], ["C", 0.3333, 0.3333, 0.0681], ["C", 0.5, 0.6667, 0.0681], ["C", 0.5, 0.1667, 0.0681], ["C", 0.6667, 0.5, 0.0681], ["C", 0.8333, 0.8333, 0.0681], ["C", 0.6667, 1.0, 0.0681], ["C", 0.8333, 0.3333, 0.0681], ["C", 0.0, 0.6667, 0.0681], ["C", 0.0, 0.1667, 0.0681], ["Si", 0.1667, 0.5, 0.1092], ["Si", 0.3333, 0.8333, 0.1092], ["Si", 0.1667, 1.0, 0.1092], ["Si", 0.3333, 0.3333, 0.1092], ["Si", 0.5, 0.6667, 0.1092], ["Si", 0.5, 0.1667, 0.1092], ["Si", 0.6667, 0.5, 0.1092], ["Si", 0.8333, 0.8333, 0.1092], ["Si", 0.6667, 1.0, 0.1092], ["Si", 0.8333, 0.3333, 0.1092], ["Si", 0.0, 0.6667, 0.1092], ["Si", 0.0, 0.1667, 0.1092], ["C", 0.1667, 0.6667, 0.1228], ["C", 0.3333, 0.0, 0.1228], ["C", 0.1667, 0.1667, 0.1228], ["C", 0.3333, 0.5, 0.1228], ["C", 0.5, 0.8333, 0.1228], ["C", 0.5, 0.3333, 0.1228], ["C", 0.6667, 0.6667, 0.1228], ["C", 0.8333, 0.0, 0.1228], ["C", 0.6667, 0.1667, 0.1228], ["C", 0.8333, 0.5, 0.1228], ["C", 0.0, 0.8333, 0.1228], ["C", 0.0, 0.3333, 0.1228], ["Si", 0.1667, 0.6667, 0.1638], ["Si", 0.3333, 0.0, 0.1638], ["Si", 0.1667, 0.1667, 0.1638], ["Si", 0.3333, 0.5, 0.1638], ["Si", 0.5, 0.8333, 0.1638], ["Si", 0.5, 0.3333, 0.1638], ["Si", 0.6667, 0.6667, 0.1638], ["Si", 0.8333, 0.0, 0.1638], ["Si", 0.6667, 0.1667, 0.1638], ["Si", 0.8333, 0.5, 0.1638], ["Si", 0.0, 0.8333, 0.1638], ["Si", 0.0, 0.3333, 0.1638], ["C", 1.0, 0.5, 0.1773], ["C", 0.1667, 0.8333, 0.1773], ["C", 0.0, 0.0, 0.1773], ["C", 0.1667, 0.3333, 0.1773], ["C", 0.3333, 0.6667, 0.1773], ["C", 0.3333, 0.1667, 0.1773], ["C", 0.5, 0.5, 0.1773], ["C", 0.6667, 0.8333, 0.1773], ["C", 0.5, 1.0, 0.1773], ["C", 0.6667, 0.3333, 0.1773], ["C", 0.8333, 0.6667, 0.1773], ["C", 0.8333, 0.1667, 0.1773], ["Si", 1.0, 0.5, 0.2183], ["Si", 0.1667, 0.8333, 0.2183], ["Si", 0.0, 0.0, 0.2183], ["Si", 0.1667, 0.3333, 0.2183], ["Si", 0.3333, 0.6667, 0.2183], ["Si", 0.3333, 0.1667, 0.2183], ["Si", 0.5, 0.5, 0.2183], ["Si", 0.6667, 0.8333, 0.2183], ["Si", 0.5, 1.0, 0.2183], ["Si", 0.6667, 0.3333, 0.2183], ["Si", 0.8333, 0.6667, 0.2183], ["Si", 0.8333, 0.1667, 0.2183], ["C", 0.1667, 0.6667, 0.232], ["C", 0.3333, 0.0, 0.232], ["C", 0.1667, 0.1667, 0.232], ["C", 0.3333, 0.5, 0.232], ["C", 0.5, 0.8333, 0.232], ["C", 0.5, 0.3333, 0.232], ["C", 0.6667, 0.6667, 0.232], ["C", 0.8333, 0.0, 0.232], ["C", 0.6667, 0.1667, 0.232], ["C", 0.8333, 0.5, 0.232], ["C", 0.0, 0.8333, 0.232], ["C", 0.0, 0.3333, 0.232], ["H", 0.1667, 0.6667, 0.2552], ["H", 0.3333, 0.0, 0.2552], ["H", 0.1667, 0.1667, 0.2552], ["H", 0.3333, 0.5, 0.2552], ["H", 0.5, 0.8333, 0.2552], ["H", 0.5, 0.3333, 0.2552], ["H", 0.6667, 0.6667, 0.2552], ["H", 0.8333, 0.0, 0.2552], ["H", 0.6667, 0.1667, 0.2552], ["H", 0.8333, 0.5, 0.2552], ["H", 0.0, 0.8333, 0.2552], ["H", 0.0, 0.3333, 0.2552], ["O", 0.4823, 0.8743, 0.9103], ["O", 0.3038, 0.0852, 0.7911], ["O", 0.8368, 0.6458, 0.6284], ["La", 0.8572, 0.9602, 0.7301], ["O", 0.3645, 0.3789, 0.6889], ["O", 0.3089, 0.3287, 0.7531], ["O", 0.6526, 0.8749, 0.7699], ["La", 0.6654, 0.1027, 0.667], ["O", 0.326, 0.1749, 0.6322], ["O", 0.1636, 0.3593, 0.9649], ["O", 0.7594, 0.287, 0.8165], ["O", 0.0782, 0.9692, 0.8404], ["La", 0.5661, 0.5632, 0.7294], ["La", 0.9754, 0.5076, 0.6554], ["O", 0.0213, 0.5009, 0.7527], ["O", 0.8655, 0.2148, 0.8876], ["O", 0.4072, 0.3223, 0.8294], ["O", 0.3083, 0.6686, 0.9652], ["O", 0.0037, 0.9584, 0.7718], ["O", 0.0761, 0.6096, 0.8483], ["O", 0.9807, 0.2053, 0.7505], ["O", 0.6498, 0.3884, 0.7478], ["O", 0.0001, 0.9953, 0.6295], ["O", 0.4843, 0.1589, 0.6882], ["La", 0.0816, 0.5903, 0.933], ["La", 0.7824, 0.2491, 0.7423], ["O", 0.8249, 0.6408, 0.9642], ["O", 0.6222, 0.6395, 0.9082], ["O", 0.8623, 0.1897, 0.631], ["O", 0.6698, 0.8384, 0.9618], ["O", 0.1604, 0.7976, 0.8998], ["La", 0.4693, 0.8674, 0.7346], ["La", 0.6171, 0.3996, 0.8008], ["O", 0.2642, 0.9255, 0.7311], ["O", 0.9248, 0.6621, 0.8013], ["O", 0.488, 0.9997, 0.6306], ["La", 0.1423, 0.1913, 0.787], ["La", 0.9952, 0.479, 0.8049], ["Y", 0.312, 0.0941, 0.8391], ["La", 0.1558, 0.8477, 0.7769], ["O", 0.8451, 0.3558, 0.6941], ["Y", 0.5337, 0.3603, 0.6631], ["O", 0.3369, 0.7846, 0.7869], ["O", 0.8679, 0.5355, 0.9034], ["La", 0.1626, 0.4089, 0.7241], ["O", 0.8557, 0.176, 0.965], ["O", 0.7, 0.5397, 0.688], ["O", 0.3, 0.6465, 0.6278], ["La", 0.3416, 0.9871, 0.9289], ["O", 0.3525, 0.2918, 0.8989], ["O", 0.1593, 0.8203, 0.9624], ["O", 0.0098, 0.0372, 0.6891], ["O", 0.3719, 0.6143, 0.7366], ["La", 0.96, 0.7187, 0.8629], ["O", 0.143, 0.4413, 0.6742], ["La", 0.8908, 0.5838, 0.7226], ["O", 0.7021, 0.0514, 0.7139], ["Y", 0.461, 0.6774, 0.9339], ["La", 0.5983, 0.4127, 0.9323], ["O", 0.9732, 0.0036, 0.9004], ["O", 0.3347, 0.1729, 0.9615], ["O", 0.8111, 0.7248, 0.7418], ["O", 0.4173, 0.8443, 0.684], ["O", 0.5855, 0.2061, 0.9062], ["La", 0.4778, 0.4962, 0.8667], ["La", 0.2688, 0.9238, 0.6708], ["La", 0.9663, 0.1137, 0.8586], ["O", 0.2622, 0.5681, 0.9056], ["La", 0.59, 0.9972, 0.8068], ["La", 0.431, 0.6459, 0.666], ["La", 0.849, 0.8132, 0.9321], ["La", 0.372, 0.5884, 0.7926], ["O", 0.5565, 0.095, 0.7627], ["O", 0.6603, 0.8235, 0.6317], ["O", 0.1463, 0.3838, 0.8122], ["La", 0.3232, 0.7481, 0.8684], ["O", 0.4331, 0.9864, 0.8449], ["O", 0.4894, 0.498, 0.6304], ["O", 0.4895, 0.5095, 0.9635], ["O", 0.5043, 0.006, 0.9642], ["O", 0.0249, 0.7083, 0.6826], ["La", 0.1384, 0.2203, 0.6579], ["La", 0.1606, 0.2104, 0.9317], ["O", 0.6459, 0.7681, 0.697], ["O", 0.1523, 0.8098, 0.6286], ["La", 0.7952, 0.7961, 0.7969], ["O", 0.7036, 0.5209, 0.849], ["O", 0.6843, 0.3324, 0.6311], ["La", 0.7005, 0.0873, 0.9285], ["O", 0.7945, 0.986, 0.8273], ["O", 0.4532, 0.6685, 0.8393], ["La", 0.4079, 0.1765, 0.7372], ["O", 0.0066, 0.0028, 0.9634], ["La", 0.7558, 0.3365, 0.871], ["O", 0.6836, 0.3231, 0.965], ["O", 0.5808, 0.5788, 0.7847], ["La", 0.8376, 0.795, 0.6643]]}, "structure_after_r2scan": {"lattice_angstrom": [[9.228, 5.328, 0.0], [-9.228, 5.328, 0.0], [0.0, 0.0, 46.126]], "sites_fractional": [["Si", 0.0011, 0.5027, 0.5842], ["Si", 0.1628, 0.8316, 0.5944], ["Si", 0.9956, 0.9947, 0.5956], ["Si", 0.1702, 0.3348, 0.5856], ["Si", 0.328, 0.6642, 0.5942], ["Si", 0.3348, 0.1666, 0.5972], ["Si", 0.5016, 0.4993, 0.5961], ["Si", 0.6633, 0.8313, 0.5968], ["Si", 0.4948, 0.9971, 0.5955], ["Si", 0.6689, 0.3279, 0.5964], ["Si", 0.8333, 0.6649, 0.5947], ["Si", 0.8353, 0.1654, 0.5965], ["C", 0.1669, 0.6681, 0.5786], ["C", 0.3304, 0.0003, 0.5812], ["C", 0.166, 0.1649, 0.5816], ["C", 0.3364, 0.501, 0.58], ["C", 0.4969, 0.8308, 0.5815], ["C", 0.5021, 0.3322, 0.5824], ["C", 0.6659, 0.6659, 0.5815], ["C", 0.8317, 0.9989, 0.5817], ["C", 0.6676, 0.1635, 0.5817], ["C", 0.8311, 0.4964, 0.5801], ["C", 0.9978, 0.8319, 0.5803], ["C", 0.0005, 0.333, 0.58], ["Si", 0.1675, 0.6685, 0.5381], ["Si", 0.3332, 0.0009, 0.5404], ["Si", 0.1671, 0.1656, 0.5393], ["Si", 0.3354, 0.5009, 0.5388], ["Si", 0.5, 0.8333, 0.5405], ["Si", 0.5008, 0.3324, 0.5409], ["Si", 0.6668, 0.6671, 0.5406], ["Si", 0.8313, 0.9984, 0.5407], ["Si", 0.6659, 0.1648, 0.5406], ["Si", 0.8319, 0.4996, 0.5388], ["Si", 0.9989, 0.8334, 0.54], ["Si", 0.999, 0.3321, 0.5377], ["C", 0.1667, 0.5, 0.526], ["C", 0.3333, 0.8333, 0.526], ["C", 0.1667, 1.0, 0.526], ["C", 0.3333, 0.3333, 0.526], ["C", 0.5, 0.6667, 0.526], ["C", 0.5, 0.1667, 0.526], ["C", 0.6667, 0.5, 0.526], ["C", 0.8333, 0.8333, 0.526], ["C", 0.6667, 1.0, 0.526], ["C", 0.8333, 0.3333, 0.526], ["C", 0.0, 0.6667, 0.526], ["C", 0.0, 0.1667, 0.526], ["Si", 0.1667, 0.5, 0.4849], ["Si", 0.3333, 0.8333, 0.4849], ["Si", 0.1667, 1.0, 0.4849], ["Si", 0.3333, 0.3333, 0.4849], ["Si", 0.5, 0.6667, 0.4849], ["Si", 0.5, 0.1667, 0.4849], ["Si", 0.6667, 0.5, 0.4849], ["Si", 0.8333, 0.8333, 0.4849], ["Si", 0.6667, 1.0, 0.4849], ["Si", 0.8333, 0.3333, 0.4849], ["Si", 0.0, 0.6667, 0.4849], ["Si", 0.0, 0.1667, 0.4849], ["C", 0.1667, 0.6667, 0.4713], ["C", 0.3333, 0.0, 0.4713], ["C", 0.1667, 0.1667, 0.4713], ["C", 0.3333, 0.5, 0.4713], ["C", 0.5, 0.8333, 0.4713], ["C", 0.5, 0.3333, 0.4713], ["C", 0.6667, 0.6667, 0.4713], ["C", 0.8333, 0.0, 0.4713], ["C", 0.6667, 0.1667, 0.4713], ["C", 0.8333, 0.5, 0.4713], ["C", 0.0, 0.8333, 0.4713], ["C", 0.0, 0.3333, 0.4713], ["Si", 0.1667, 0.6667, 0.4303], ["Si", 0.3333, 0.0, 0.4303], ["Si", 0.1667, 0.1667, 0.4303], ["Si", 0.3333, 0.5, 0.4303], ["Si", 0.5, 0.8333, 0.4303], ["Si", 0.5, 0.3333, 0.4303], ["Si", 0.6667, 0.6667, 0.4303], ["Si", 0.8333, 0.0, 0.4303], ["Si", 0.6667, 0.1667, 0.4303], ["Si", 0.8333, 0.5, 0.4303], ["Si", 0.0, 0.8333, 0.4303], ["Si", 0.0, 0.3333, 0.4303], ["C", 1.0, 0.5, 0.4168], ["C", 0.1667, 0.8333, 0.4168], ["C", 0.0, 0.0, 0.4168], ["C", 0.1667, 0.3333, 0.4168], ["C", 0.3333, 0.6667, 0.4168], ["C", 0.3333, 0.1667, 0.4168], ["C", 0.5, 0.5, 0.4168], ["C", 0.6667, 0.8333, 0.4168], ["C", 0.5, 1.0, 0.4168], ["C", 0.6667, 0.3333, 0.4168], ["C", 0.8333, 0.6667, 0.4168], ["C", 0.8333, 0.1667, 0.4168], ["Si", 1.0, 0.5, 0.3758], ["Si", 0.1667, 0.8333, 0.3758], ["Si", 0.0, 0.0, 0.3758], ["Si", 0.1667, 0.3333, 0.3758], ["Si", 0.3333, 0.6667, 0.3758], ["Si", 0.3333, 0.1667, 0.3758], ["Si", 0.5, 0.5, 0.3758], ["Si", 0.6667, 0.8333, 0.3758], ["Si", 0.5, 1.0, 0.3758], ["Si", 0.6667, 0.3333, 0.3758], ["Si", 0.8333, 0.6667, 0.3758], ["Si", 0.8333, 0.1667, 0.3758], ["C", 0.1667, 0.6667, 0.3621], ["C", 0.3333, 0.0, 0.3621], ["C", 0.1667, 0.1667, 0.3621], ["C", 0.3333, 0.5, 0.3621], ["C", 0.5, 0.8333, 0.3621], ["C", 0.5, 0.3333, 0.3621], ["C", 0.6667, 0.6667, 0.3621], ["C", 0.8333, 0.0, 0.3621], ["C", 0.6667, 0.1667, 0.3621], ["C", 0.8333, 0.5, 0.3621], ["C", 0.0, 0.8333, 0.3621], ["C", 0.0, 0.3333, 0.3621], ["H", 0.1667, 0.6667, 0.3389], ["H", 0.3333, 0.0, 0.3389], ["H", 0.1667, 0.1667, 0.3389], ["H", 0.3333, 0.5, 0.3389], ["H", 0.5, 0.8333, 0.3389], ["H", 0.5, 0.3333, 0.3389], ["H", 0.6667, 0.6667, 0.3389], ["H", 0.8333, 0.0, 0.3389], ["H", 0.6667, 0.1667, 0.3389], ["H", 0.8333, 0.5, 0.3389], ["H", 0.0, 0.8333, 0.3389], ["H", 0.0, 0.3333, 0.3389], ["Si", 0.999, 0.4997, 0.0091], ["Si", 0.1647, 0.8333, 0.9976], ["Si", 0.002, 0.0011, 0.9994], ["Si", 0.1693, 0.3408, 0.9999], ["Si", 0.3314, 0.667, 0.9996], ["Si", 0.3343, 0.169, 0.9981], ["Si", 0.4999, 0.5024, 0.9985], ["Si", 0.6699, 0.8355, 0.9983], ["Si", 0.5036, 0.002, 0.9994], ["Si", 0.67, 0.3297, 0.0007], ["Si", 0.8321, 0.665, 0.0006], ["Si", 0.8362, 0.1676, 0.0001], ["C", 0.1662, 0.6688, 0.0137], ["C", 0.3331, 0.0003, 0.012], ["C", 0.1682, 0.1703, 0.0126], ["C", 0.3353, 0.5032, 0.0137], ["C", 0.501, 0.8333, 0.0126], ["C", 0.5019, 0.3346, 0.0123], ["C", 0.6668, 0.6678, 0.0131], ["C", 0.835, 0.0001, 0.0132], ["C", 0.6689, 0.1651, 0.0144], ["C", 0.8326, 0.4999, 0.0151], ["C", 0.0005, 0.8331, 0.013], ["C", 0.0011, 0.3341, 0.0148], ["Si", 0.1672, 0.6679, 0.0554], ["Si", 0.3329, 0.0003, 0.0535], ["Si", 0.1675, 0.1674, 0.0538], ["Si", 0.3345, 0.5006, 0.0543], ["Si", 0.5009, 0.8331, 0.0538], ["Si", 0.4996, 0.333, 0.0537], ["Si", 0.6664, 0.6674, 0.054], ["Si", 0.8328, 0.9992, 0.0541], ["Si", 0.6663, 0.1654, 0.0546], ["Si", 0.8325, 0.5, 0.0559], ["Si", 0.0003, 0.8339, 0.054], ["Si", 0.0001, 0.3326, 0.0558], ["C", 0.1667, 0.5, 0.0681], ["C", 0.3333, 0.8333, 0.0681], ["C", 0.1667, 1.0, 0.0681], ["C", 0.3333, 0.3333, 0.0681], ["C", 0.5, 0.6667, 0.0681], ["C", 0.5, 0.1667, 0.0681], ["C", 0.6667, 0.5, 0.0681], ["C", 0.8333, 0.8333, 0.0681], ["C", 0.6667, 1.0, 0.0681], ["C", 0.8333, 0.3333, 0.0681], ["C", 0.0, 0.6667, 0.0681], ["C", 0.0, 0.1667, 0.0681], ["Si", 0.1667, 0.5, 0.1092], ["Si", 0.3333, 0.8333, 0.1092], ["Si", 0.1667, 1.0, 0.1092], ["Si", 0.3333, 0.3333, 0.1092], ["Si", 0.5, 0.6667, 0.1092], ["Si", 0.5, 0.1667, 0.1092], ["Si", 0.6667, 0.5, 0.1092], ["Si", 0.8333, 0.8333, 0.1092], ["Si", 0.6667, 1.0, 0.1092], ["Si", 0.8333, 0.3333, 0.1092], ["Si", 0.0, 0.6667, 0.1092], ["Si", 0.0, 0.1667, 0.1092], ["C", 0.1667, 0.6667, 0.1228], ["C", 0.3333, 0.0, 0.1228], ["C", 0.1667, 0.1667, 0.1228], ["C", 0.3333, 0.5, 0.1228], ["C", 0.5, 0.8333, 0.1228], ["C", 0.5, 0.3333, 0.1228], ["C", 0.6667, 0.6667, 0.1228], ["C", 0.8333, 0.0, 0.1228], ["C", 0.6667, 0.1667, 0.1228], ["C", 0.8333, 0.5, 0.1228], ["C", 0.0, 0.8333, 0.1228], ["C", 0.0, 0.3333, 0.1228], ["Si", 0.1667, 0.6667, 0.1638], ["Si", 0.3333, 0.0, 0.1638], ["Si", 0.1667, 0.1667, 0.1638], ["Si", 0.3333, 0.5, 0.1638], ["Si", 0.5, 0.8333, 0.1638], ["Si", 0.5, 0.3333, 0.1638], ["Si", 0.6667, 0.6667, 0.1638], ["Si", 0.8333, 0.0, 0.1638], ["Si", 0.6667, 0.1667, 0.1638], ["Si", 0.8333, 0.5, 0.1638], ["Si", 0.0, 0.8333, 0.1638], ["Si", 0.0, 0.3333, 0.1638], ["C", 1.0, 0.5, 0.1773], ["C", 0.1667, 0.8333, 0.1773], ["C", 0.0, 0.0, 0.1773], ["C", 0.1667, 0.3333, 0.1773], ["C", 0.3333, 0.6667, 0.1773], ["C", 0.3333, 0.1667, 0.1773], ["C", 0.5, 0.5, 0.1773], ["C", 0.6667, 0.8333, 0.1773], ["C", 0.5, 1.0, 0.1773], ["C", 0.6667, 0.3333, 0.1773], ["C", 0.8333, 0.6667, 0.1773], ["C", 0.8333, 0.1667, 0.1773], ["Si", 1.0, 0.5, 0.2183], ["Si", 0.1667, 0.8333, 0.2183], ["Si", 0.0, 0.0, 0.2183], ["Si", 0.1667, 0.3333, 0.2183], ["Si", 0.3333, 0.6667, 0.2183], ["Si", 0.3333, 0.1667, 0.2183], ["Si", 0.5, 0.5, 0.2183], ["Si", 0.6667, 0.8333, 0.2183], ["Si", 0.5, 1.0, 0.2183], ["Si", 0.6667, 0.3333, 0.2183], ["Si", 0.8333, 0.6667, 0.2183], ["Si", 0.8333, 0.1667, 0.2183], ["C", 0.1667, 0.6667, 0.232], ["C", 0.3333, 0.0, 0.232], ["C", 0.1667, 0.1667, 0.232], ["C", 0.3333, 0.5, 0.232], ["C", 0.5, 0.8333, 0.232], ["C", 0.5, 0.3333, 0.232], ["C", 0.6667, 0.6667, 0.232], ["C", 0.8333, 0.0, 0.232], ["C", 0.6667, 0.1667, 0.232], ["C", 0.8333, 0.5, 0.232], ["C", 0.0, 0.8333, 0.232], ["C", 0.0, 0.3333, 0.232], ["H", 0.1667, 0.6667, 0.2552], ["H", 0.3333, 0.0, 0.2552], ["H", 0.1667, 0.1667, 0.2552], ["H", 0.3333, 0.5, 0.2552], ["H", 0.5, 0.8333, 0.2552], ["H", 0.5, 0.3333, 0.2552], ["H", 0.6667, 0.6667, 0.2552], ["H", 0.8333, 0.0, 0.2552], ["H", 0.6667, 0.1667, 0.2552], ["H", 0.8333, 0.5, 0.2552], ["H", 0.0, 0.8333, 0.2552], ["H", 0.0, 0.3333, 0.2552], ["O", 0.4952, 0.8841, 0.91], ["O", 0.3134, 0.1102, 0.7974], ["O", 0.8349, 0.6454, 0.629], ["La", 0.8629, 0.9816, 0.7321], ["O", 0.3648, 0.3498, 0.6912], ["O", 0.3193, 0.3468, 0.7564], ["O", 0.6476, 0.8833, 0.7697], ["La", 0.6613, 0.0907, 0.666], ["O", 0.327, 0.1738, 0.6325], ["O", 0.1644, 0.3589, 0.9651], ["O", 0.7393, 0.2892, 0.8109], ["O", 0.0681, 0.971, 0.849], ["La", 0.5729, 0.58, 0.7315], ["La", 0.9865, 0.5183, 0.6563], ["O", 0.0242, 0.5313, 0.7551], ["O", 0.8596, 0.2364, 0.8848], ["O", 0.3497, 0.3288, 0.8308], ["O", 0.311, 0.6661, 0.9648], ["O", 0.0095, 0.978, 0.775], ["O", 0.0974, 0.6252, 0.8496], ["O", 0.9776, 0.2238, 0.7514], ["O", 0.6409, 0.3999, 0.7467], ["O", 0.0024, 0.9981, 0.6303], ["O", 0.5012, 0.1665, 0.6869], ["La", 0.1024, 0.6131, 0.9278], ["La", 0.7734, 0.2674, 0.7428], ["O", 0.8255, 0.6447, 0.9657], ["O", 0.6275, 0.6442, 0.9084], ["O", 0.8683, 0.1952, 0.6309], ["O", 0.6767, 0.8377, 0.9622], ["O", 0.179, 0.8172, 0.8989], ["La", 0.4719, 0.8861, 0.7336], ["La", 0.5526, 0.3604, 0.7984], ["O", 0.2611, 0.9379, 0.7309], ["O", 0.9492, 0.7014, 0.8081], ["O", 0.4849, 0.9988, 0.6302], ["La", 0.1477, 0.2141, 0.79], ["La", 0.9826, 0.4938, 0.8057], ["Y", 0.299, 0.118, 0.8501], ["La", 0.1732, 0.8808, 0.7804], ["O", 0.8813, 0.4009, 0.6973], ["Y", 0.546, 0.3695, 0.6632], ["O", 0.3493, 0.8143, 0.7935], ["O", 0.8785, 0.5708, 0.907], ["La", 0.1529, 0.4293, 0.7269], ["O", 0.8598, 0.1809, 0.9657], ["O", 0.7019, 0.5566, 0.6883], ["O", 0.2936, 0.6373, 0.6279], ["La", 0.3631, 0.0082, 0.9289], ["O", 0.306, 0.2333, 0.8919], ["O", 0.1605, 0.8199, 0.9622], ["O", 0.0211, 0.0417, 0.6909], ["O", 0.3731, 0.6309, 0.736], ["La", 0.9614, 0.7147, 0.8618], ["O", 0.158, 0.4474, 0.6752], ["La", 0.9095, 0.6163, 0.7239], ["O", 0.7078, 0.0712, 0.714], ["Y", 0.4742, 0.6867, 0.9339], ["La", 0.6384, 0.437, 0.932], ["O", 0.9234, 0.027, 0.9072], ["O", 0.3303, 0.1708, 0.9622], ["O", 0.8134, 0.7427, 0.7449], ["O", 0.4193, 0.8526, 0.6825], ["O", 0.5865, 0.2098, 0.91], ["La", 0.461, 0.4992, 0.8675], ["La", 0.2692, 0.934, 0.6694], ["La", 0.9597, 0.1197, 0.8606], ["O", 0.2897, 0.5823, 0.9021], ["La", 0.59, 0.0171, 0.8055], ["La", 0.4331, 0.653, 0.667], ["La", 0.8604, 0.8107, 0.9309], ["La", 0.3788, 0.6105, 0.7932], ["O", 0.5451, 0.1073, 0.7612], ["O", 0.6592, 0.8284, 0.6321], ["O", 0.149, 0.4234, 0.806], ["La", 0.3469, 0.779, 0.8665], ["O", 0.4679, 0.0528, 0.8501], ["O", 0.4854, 0.4968, 0.631], ["O", 0.4968, 0.5093, 0.9631], ["O", 0.5156, 0.0097, 0.9644], ["O", 0.0338, 0.7192, 0.6821], ["La", 0.1457, 0.2227, 0.6606], ["La", 0.1531, 0.2029, 0.933], ["O", 0.6533, 0.7898, 0.6966], ["O", 0.1529, 0.8055, 0.6284], ["La", 0.7941, 0.8047, 0.7979], ["O", 0.6607, 0.4779, 0.85], ["O", 0.6879, 0.3322, 0.6314], ["La", 0.7214, 0.0874, 0.927], ["O", 0.7943, 0.0044, 0.8275], ["O", 0.4686, 0.6849, 0.8406], ["La", 0.3958, 0.1919, 0.7313], ["O", 0.0085, 0.9986, 0.964], ["La", 0.6974, 0.2877, 0.8654], ["O", 0.6951, 0.3333, 0.9665], ["O", 0.5816, 0.5812, 0.7869], ["La", 0.8367, 0.7999, 0.6651]]}, "definitions": "The barrier for holes is the channel's valence edge less the insulator's, and that for electrons is the insulator's conduction edge less the channel's. By our own rule, the glass's valence edge passes over one filled level for every 20 anions, which in oxides usually puts it 0.2 to 0.7 eV under the highest, and with nitrogen can put it further. Its conduction edge passes over up to as many empty levels that are spread over fewer than ten atoms.", "notes_on_the_results": {"caveats": ["Half or more of this design's stacks partly crystallised, so its mean barriers aren't those of a wholly amorphous insulator."]}, "run_times": ["r²SCAN and HSE06 on the channel's crystal (8 atoms): 8 s on 16 vCPUs (Intel Xeon).", "melt, quench and vibrations of the glass with PET-MAD, 6 runs (95 atoms): 1,788 to 1,852 s each on 4 vCPUs (AMD EPYC).", "r²SCAN relaxation of the glass in the DFT code, 6 runs (95 atoms): 297 to 774 s each on 16 vCPUs (AMD EPYC, Intel Xeon).", "levels of the glass in the DFT code, once with HSE06 and twice with dielectric-dependent PBE0, 6 runs (95 atoms): 332 to 578 s each on 16 vCPUs (AMD EPYC, Intel Xeon).", "melt and quench of the insulator on the channel with PET-MAD, 10 runs (265 atoms): 1,187 to 1,265 s each on 16 vCPUs (AMD EPYC).", "r²SCAN relaxation of the stack in the DFT code, 10 runs (361 atoms): 265 to 736 s each on 16 vCPUs (AMD EPYC, Intel Xeon)."]}